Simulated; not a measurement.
{"formula": "Rb2NaAlF6", "space_group": "Fm-3m", "property": "phonon spectrum", "method": {"name": "harmonic phonons by finite displacements in r²SCAN", "program": "The DFT code for the forces and phonopy 4.13 for the interpolation, with our own scripts for the force constants and sums", "known_error": "In our tests of r²SCAN on insulators without moments, the highest optical frequency at Γ, without any longitudinal shift, was typically 1.3% from the measured one (91 crystals) and the entropy at 298 K 1.2% (62), with nine in ten within about 6 and 4%, but one soft polar mode was 30% too low."}, "notes": ["The force constants are from frozen waves at 8 distinct wavevectors, on a superlattice that is at least 23 Å across.", "The LO–TO splitting is from Born charges and ε∞ found by perturbation theory with r²SCAN.", "The optical frequencies at Γ are without the shift of the longitudinal modes.", "The sums over the modes are given whether or not the crystal survives to each temperature, and leave out anharmonicity and thermal expansion.", "An instability between the calculated wavevectors could be missed, as could a weak one to a uniform strain.", "The Debye temperature is that of a Debye spectrum with the same mean frequency, and can lie far from the usual one, which rests on the sound waves.", "The dispersion's lines are in the reciprocal axes of the conventional cell, and run from Γ up to the wave that doubles the primitive cell. At ζ = 0 the longitudinal modes have their shift for that direction.", "The remaining notes are on the crystal's structure and ground state.", "The gap of a halide in r²SCAN is typically 25 to 35% too narrow, by our tests."], "structure": {"cell": {"a": 8.271}, "sites": [["Rb", "8c", 0.25, 0.25, 0.25], ["Na", "4a", 0, 0, 0], ["Al", "4b", 0.5, 0.5, 0.5], ["F", "24e", 0.2794, 0, 0]], "relaxed_in": "r²SCAN", "starting_structure": "a calculated one from the Materials Project"}, "values": {"has_imaginary_modes": false, "highest_frequency_cm-1": 633, "optical_frequencies_at_gamma_cm-1": [103, 103, 103, 119, 119, 119, 131, 131, 131, 206, 206, 206, 223, 223, 223, 319, 319, 319, 368, 368, 382, 382, 382, 531, 560, 560, 560], "highest_longitudinal_frequency_at_gamma_cm-1": 633, "frequencies_at_zone_boundary_cm-1": {"L": [72, 72, 88, 88, 101, 102, 130, 136, 136, 138, 138, 164, 201, 201, 209, 218, 233, 233, 313, 313, 339, 379, 379, 382, 382, 397, 529, 552, 552, 627], "X": [86, 86, 88, 91, 91, 121, 121, 122, 123, 148, 148, 160, 193, 200, 200, 230, 233, 233, 308, 308, 336, 368, 385, 385, 405, 422, 526, 563, 563, 589]}, "dispersion_cm-1": {"(ζ, 0, 0)": {"ζ = 0": [0, 0, 0, 103, 103, 103, 119, 119, 119, 131, 131, 149, 206, 206, 223, 223, 223, 254, 319, 319, 319, 368, 368, 382, 382, 394, 531, 560, 560, 633], "ζ = 1/2": [54, 54, 83, 96, 99, 99, 121, 127, 127, 134, 134, 166, 204, 204, 219, 227, 227, 227, 314, 314, 327, 368, 384, 384, 391, 398, 529, 562, 562, 615], "ζ = 1": [86, 86, 88, 91, 91, 121, 121, 122, 123, 148, 148, 160, 193, 200, 200, 230, 233, 233, 308, 308, 336, 368, 385, 385, 405, 422, 526, 563, 563, 589]}, "(ζ, ζ, 0)": {"ζ = 0": [0, 0, 0, 103, 103, 103, 119, 119, 119, 131, 131, 149, 206, 206, 223, 223, 223, 254, 319, 319, 319, 368, 368, 382, 382, 394, 531, 560, 560, 633], "ζ = 1/2": [65, 74, 91, 95, 98, 105, 130, 132, 132, 137, 141, 154, 199, 202, 211, 225, 228, 234, 314, 322, 323, 377, 383, 384, 390, 396, 528, 552, 568, 612], "ζ = 1": [86, 86, 88, 91, 91, 121, 121, 122, 123, 148, 148, 160, 193, 200, 200, 230, 233, 233, 308, 308, 336, 368, 385, 385, 405, 422, 526, 563, 563, 589]}, "(ζ, ζ, ζ)": {"ζ = 0": [0, 0, 0, 103, 103, 103, 119, 119, 119, 131, 131, 149, 206, 206, 223, 223, 223, 254, 319, 319, 319, 368, 368, 382, 382, 394, 531, 560, 560, 633], "ζ = 1/4": [45, 45, 78, 99, 99, 100, 124, 127, 127, 135, 135, 147, 204, 204, 221, 228, 228, 238, 316, 316, 329, 373, 373, 383, 383, 396, 530, 556, 556, 630], "ζ = 1/2": [72, 72, 88, 88, 101, 102, 130, 136, 136, 138, 138, 164, 201, 201, 209, 218, 233, 233, 313, 313, 339, 379, 379, 382, 382, 397, 529, 552, 552, 627]}}, "density_of_states": {"bin_width_cm-1": 40, "percent_of_modes": [0, 5, 15, 19, 4, 16, 0, 6, 4, 15, 2, 0, 0, 7, 4, 2]}, "mean_frequency_cm-1": 260, "mean_frequency_by_element_cm-1": {"Rb": 98, "Na": 199, "Al": 454, "F": 291}, "debye_temperature_of_the_mean_frequency_K": 498, "widest_gap_cm-1": 104, "branch_groups": [{"branches": 12, "range_cm-1": [0, 170], "kinetic_energy_percent": {"Rb": 49, "F": 43}}, {"branches": 6, "range_cm-1": [193, 254], "kinetic_energy_percent": {"F": 55, "Na": 43}}, {"branches": 3, "range_cm-1": [308, 339], "kinetic_energy_percent": {"F": 99}}, {"branches": 5, "range_cm-1": [368, 422], "kinetic_energy_percent": {"F": 89}}, {"branches": 1, "range_cm-1": [526, 531], "kinetic_energy_percent": {"F": 99}}, {"branches": 3, "range_cm-1": [552, 633], "kinetic_energy_percent": {"Al": 63, "F": 36}}], "zero_point_energy_meV_per_atom": 48.3, "vibrational_free_energy_meV_per_atom": {"50 K": 48, "100 K": 45, "200 K": 32, "298 K": 9, "600 K": -101, "1000 K": -304}, "vibrational_entropy_J_per_K_mol_atoms": {"50 K": 2.3, "100 K": 7.9, "200 K": 18.3, "298 K": 26.3, "600 K": 42.2, "1000 K": 54.6}, "isochoric_heat_capacity_J_per_K_mol_atoms": {"50 K": 5.0, "100 K": 11.5, "200 K": 18.4, "298 K": 21.3, "600 K": 23.9, "1000 K": 24.6}, "isochoric_specific_heat_at_298_K_J_per_g_K": 0.637, "mean_on_site_force_constant_N_per_m": {"Rb": 54, "Na": 57, "Al": 379, "F": 116}, "rms_displacement_along_one_axis_at_298_K_Å": {"Rb": 0.108, "Na": 0.106, "Al": 0.083, "F": 0.11}, "rms_displacement_along_one_axis_at_0_K_Å": {"Rb": 0.047, "Na": 0.063, "Al": 0.046, "F": 0.064}}, "ground_state": {"method": "r²SCAN", "program": "dft", "energy_above_hull_meV_per_atom": 0, "magnetic_order": "none"}, "notes_on_the_results": {"notes": ["The zone's boundary is listed only where a wave doubles the cell. The softest mode there has 69% of its kinetic energy on Rb and 24% on F, and moves the atoms mostly across the wavevector. Rb moves furthest."]}, "run_times": {"this_property": ["r²SCAN single point, 13 runs: from 6 s (10 atoms, 4×4×4 k-mesh) to 21 s (20 atoms, 32 k-points) on 4 vCPUs (AMD EPYC), summing to 3.0 min.", "r²SCAN single point, 25 runs (40 atoms, 16 k-points): 8 to 15 s each on 16 vCPUs (AMD EPYC), summing to 4.9 min.", "r²SCAN DFPT permittivity and Born charges with their ground state (10 atoms, 4×4×4 k-mesh, further k-points of its own for the field's response): 7 s on 4 vCPUs (AMD EPYC 9R45).", "phonopy, phonon spectrum and thermal properties from given force constants (10 atoms): 3 s on 4 vCPUs (AMD EPYC).", "phonopy, phonon density of states from given force constants (10 atoms): 5 s on 4 vCPUs (AMD EPYC).", "phonopy, phonon dispersion from given force constants (10 atoms): 2 s on 4 vCPUs (AMD EPYC).", "Together these used 92 vCPU-minutes."]}}